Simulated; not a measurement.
{"formula": "TmNi2B2C", "space_group": "I4/mmm", "property": "relaxed structure and ground state", "method": {"name": "optB88-vdW", "program": "VASP 6.6.1", "in_general": "The crystal is relaxed with density functional theory in VASP, a plane-wave PAW code, using optB88-vdW, a nonlocal van der Waals functional, with spin. DFT starts from a learned potential's guess (PET-MAD or PET-OMat) where that lies near the starting structure, and from the starting structure too where the guess goes far. A few collinear magnetic orders are tried wherever a moment survives, and the relaxation keeps the starting symmetry unless such an order lowers it. All this is at 0 K, for perfectly ordered crystals, without zero-point energy, spin–orbit coupling or a Hubbard U. VASP gives the energies, forces and stresses, and our own optimiser moves the atoms and the cell, with the stress corrected for the finite cutoff.", "caveats": ["Holding 4f in the core can leave false steps in formation energy against La and Lu, which keep it in the valence. We haven't measured them in optB88-vdW. A frozen 4f shell overstates the lanthanides' contraction. In our r²SCAN tests against measured cells, insulators' volumes were typically 2% too large with Pr or Nd and 1 to 2% too small with Dy to Tm, against 0.5% too large with Y, La or Lu.", "Our PAW files hold the 4f electrons of Tm in the core, as those of a trivalent ion, so its 4f moments and levels are left out unless a method treats that shell by name."]}, "notes": ["Tm is calculated as trivalent, with its 4f electrons held in the core, so their moment and levels are left out.", "Holding 4f in the core can leave false steps in formation energy against La and Lu, which keep it in the valence. We haven't measured them in optB88-vdW. A frozen 4f shell overstates the lanthanides' contraction. In our r²SCAN tests against measured cells, insulators' volumes were typically 2% too large with Pr or Nd and 1 to 2% too small with Dy to Tm, against 0.5% too large with Y, La or Lu."], "values": {"volume_Å3_per_atom": 10.68, "density_g_per_cm3": 8.29, "formation_energy_eV_per_atom": -0.562, "band_gap_eV": 0.0, "magnetic_order_without_4f_moments": "none"}, "structure": {"cell": {"a": 3.495, "c": 10.496}, "sites": [["Tm", "2a", 0, 0, 0], ["Ni", "4d", 0, 0.5, 0.25], ["B", "4e", 0, 0, 0.3585], ["C", "2b", 0, 0, 0.5]], "relaxed_in": "optB88-vdW", "starting_structure": "a calculated one from the Materials Project", "before_relaxation": {"space_group": "I4/mmm", "cell": {"a": 3.493, "c": 10.482}, "sites": [["Tm", "2a", 0, 0, 0], ["Ni", "4d", 0, 0.5, 0.25], ["B", "4e", 0, 0, 0.358], ["C", "2b", 0, 0, 0.5]]}}, "notes_on_the_results": {"notes": ["Relaxed TmNi₂B₂C: space group I4/mmm, 6 atoms in the primitive cell, 10.68 Å³ per atom, 8.29 g/cm³", "Neighbours: Tm has 4 C at 2.47 Å, 8 B at 2.88 Å, 8 Ni at 3.15 Å and 4 Tm at 3.49 Å. Ni has 4 B at 2.09 Å, 4 Ni at 2.47 Å and 4 Tm at 3.15 Å [NiB₄ tetrahedron, angles 107 to 114°]. B has 1 C at 1.49 Å and 4 Ni at 2.09 Å. C has 2 B at 1.49 Å (180° apart) and 4 Tm at 2.47 Å.", "Formation energy: −0.562 eV per atom, from hcp Tm (space group P6_3/mmc), ferromagnetic fcc Ni (space group Fm-3m), α-rhombohedral B (space group R-3m) and graphite (space group P6_3/mmc).", "Magnetism: no moments. No lower state came from starting with parallel or opposed spins. Tm's 4f moment is left out, since its 4f electrons are held in the core.", "Band gap (optB88-vdW): none, so it is a metal. The density of states at the Fermi level, averaged over about 0.1 eV, is 0.60 per eV per atom."]}, "run_times": {"this_calculation": ["VASP, optB88-vdW single point, 12 runs: from 24 s (6 atoms, 392 k-points, light settings) to 2.7 min (12 atoms, 200 k-points, spin-polarised, light settings) on 16 vCPUs, summing to 14 min.", "The learned potential PET-OMat, finite-difference Hessian to precondition DFT's relaxation, 2 runs (6 atoms): 8 s each on 4 vCPUs (AMD EPYC).", "VASP, optB88-vdW relaxation, 2 runs (6 atoms, 3 steps): 91 s (288 k-points) and 2.2 min (800 k-points) on 16 vCPUs.", "VASP, optB88-vdW single point with band energies (6 atoms, 800 k-points, bands at 172 k-points): 59 s on 16 vCPUs (Intel Xeon).", "Together these used 5.0 vCPU-hours."]}}